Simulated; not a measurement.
{"formula": "Ag2HgSiS4", "space_group": "I-42m", "property": "point defect", "of": {"defect": "Hg vacancy"}, "method": {"name": "r²SCAN supercell at one k-point, searched from several starting structures in PBEsol, corrected for its size, and set against HSE06's band edges", "program": "VASP 6.6.1, with our DFT code for the band edges and the permittivity, and pydefect 0.10.1 for the correction"}, "notes": ["Charges from +2 to −2 were calculated, in a supercell of 48 atoms whose images lie 10.5 Å apart. There, at one mean-value k-point, away from Γ, VASP relaxed 21 defect structures with PBEsol, and then, with r²SCAN, the best at each charge that the defect held. A relaxation stops, often at its first step in the second functional, once it is predicted to gain under 4 meV more in the first or 8 meV in the second, and that gain is counted. One that runs out of steps may have up to 50 meV left. The size correction (after Kumagai and Oba) uses a static permittivity of 9.4 to 15.1 by axis.", "The remaining notes are on the crystal's structure and ground state.", "r²SCAN puts Cu's and Ag's filled d levels too high, so such a compound's gap is typically 0.6 to 1.1 eV too narrow, and can close."], "caution": "Some of these results are doubtful; see the notes after them.", "values": {"host_band_gap_eV": 1.53, "stable_charges": [2, 0, -2], "transition_levels": [{"charges": "+2/0", "above_valence_band_eV": 0.14, "below_conduction_band_eV": 1.39}, {"charges": "0/-2", "above_valence_band_eV": 0.37, "below_conduction_band_eV": 1.16}], "formation_energy_with_fermi_level_at_valence_band_top_eV": {"+2": 1.48, "+1": 1.93, "0": 1.77, "-1": 2.27, "-2": 2.52}, "formation_energy_with_fermi_level_in_mid_gap_eV": 0.99, "growth_for_these_energies": {"favours_the_defect": "most", "chemical_potentials_from_elements_at_0_K_eV": {"Hg": -0.48}, "in_equilibrium_with": ["elemental S", "solid HgS from the Materials Project"]}, "opposite_growth": {"chemical_potentials_from_elements_at_0_K_eV": {"Hg": 0.0}, "in_equilibrium_with": ["elemental Hg"], "adds_to_formation_energy_eV": 0.48}, "capture_of_a_carrier": {"charge_before": 0, "captures": "electron", "zero_phonon_line_eV": 1.03, "relaxation_energy_eV": 1.98, "mean_phonon_energy_meV": 12, "huang_rhys_factor": 164.2, "classical_barrier_to_nonradiative_capture_eV": 0.11, "emission_peak_if_radiative_eV": null, "emission_width_at_300_K_eV": null}}, "structure": {"cell": {"a": 5.567, "c": 11.573}, "sites": [["Ag", "4d", 0, 0.5, 0.25], ["Hg", "2a", 0, 0, 0], ["Si", "2b", 0, 0, 0.5], ["S", "8i", 0.2155, 0.2155, 0.3873]], "relaxed_in": "r²SCAN", "starting_structure": "a calculated one, made by putting other elements into a structure from the Materials Project or the Crystallography Open Database and relaxing it with the learned potential PET-OMat"}, "ground_state": {"method": "r²SCAN", "program": "our DFT code", "energy_above_hull_meV_per_atom": 10, "magnetic_order": "none"}, "notes_on_the_results": {"notes": ["Aligned by the mean electrostatic potential, HSE06's valence-band top lies 0.49 eV below r²SCAN's, and its conduction-band bottom 0.24 eV above r²SCAN's, whose gap is 0.80 eV with the supercell's settings. These values leave out spin–orbit coupling, which hardly changes the ground state's gap. Unless it is said below, a deep level stays put while those edges move, so its depth changes by that edge's shift.", "The level (+2/0) takes more than one electron at once (negative U), and there the charge +1 lies 0.30 eV higher. The level (0/−2) takes more than one electron at once (negative U), and there the charge −1 lies 0.13 eV higher.", "At a charge of −2, its 4 nearest S (at first 2.59 Å away) move about 0.15 Å inwards. At a charge of 0, one S atom nearby moves 1.0 Å towards the site, and then has 1 S at 2.10 Å and 1 Si at 2.26 Å, while one other S atom moves 1.0 Å towards the site. At a charge of +2, one S atom nearby moves 3.1 Å, into the empty site, and then has 2 S at 2.09 Å.", "These energies put the crystal 2 meV per atom above its competing phases of other formulas, which is within the functional's error, so it is taken as level with them, which narrows the chemical potentials' range or fixes them.", "At a charge of 0 the defect can capture an electron from the conduction-band bottom, which frees 1.03 eV. The atoms then move, by 18.3 amu^½ Å in mass-weighted distance, and give 1.98 eV to phonons, which is more than that, so it gives off no light. By the forces that set off that motion, the phonons' mean energy is 12 meV, and so the Huang–Rhys factor is 164. The two states' parabolas cross 0.11 eV up, which is the classical barrier to capture without light. Any error in HSE06's gap passes into these energies. This capture is at the level (0/−1), 0.50 eV above the valence-band top and 1.03 eV below the conduction-band bottom. That isn't among the levels above, since the state at a charge of −1 misses being stable by 0.13 eV where it comes nearest. In that state, with one unpaired electron, its 4 nearest S (at first 2.59 Å away) move about 0.15 Å inwards. Stiff modes rule the phonons' mean energy, so the Huang–Rhys factor is a lower bound. In our tests in GaN, this method's emission peaks were 0.15 to 0.9 eV too low.", "At a charge of 0 or above, the vacancy's holes can bond the anions around it in many ways. So further starting structures brought those anions together, or moved one towards the empty site. The most promising new structures, if any, were also relaxed in r²SCAN, and count where it finds them clearly lower. A still lower one isn't ruled out. That near the valence-band top, and at so high a charge, (+2/0) may not lie in the gap at all, given the error of the correction for the cell's size.", "With the Fermi level less than 0.27 eV below the conduction-band bottom its energy is below zero, so it would form until it had pushed the Fermi level back.", "The level (+2/0) lies inside r²SCAN's own valence band, and would leave the gap if it moved with that edge to HSE06's. Only the nearest neighbours are listed, so longer bonds may be left out.", "The remaining notes are on the crystal's structure and ground state.", "The crystal lies 10 meV per atom above another structure of this formula, one built by analogy with a form of Cu₂HgSiS₄, in space group Pmn2_1."], "on_the_method": {"known_error": "This sort of defect wasn't checked systematically, but donors' levels deeper than 0.1 eV were 0.4 eV from measured ones on average, and anion vacancies' 0.6 eV; formation energies were 0.5 eV off for Schottky and Frenkel pairs, nearly all in halides, and a like calculation of neutral oxygen vacancies was 0.8 eV off."}}, "run_times": {"this_property": ["Our DFT code, HSE06 single point with band energies (8 atoms, 75 k-points, bands at 3 k-points): 37 s on 16 vCPUs (AMD EPYC).", "Our DFT code, r²SCAN single point with band energies (8 atoms, 147 k-points, bands at 4 k-points): 7 s on 4 vCPUs (AMD EPYC).", "Our DFT code, r²SCAN DFPT Γ-point phonons, permittivity and Born charges with their ground state (8 atoms, 147 k-points, 8×8×8 k-mesh for the density and further k-points of its own for the field's response): 43 s on 16 vCPUs (AMD EPYC).", "Our DFT code, r²SCAN DFPT Γ-point phonons with their ground state (8 atoms, 600 k-points): 47 s on 16 vCPUs (AMD EPYC).", "pydefect, finite-size charge corrections, 23 runs: 2 to 9 s each on 4 vCPUs (AMD EPYC), summing to 78 s.", "Its runs, timed or not, include those on the perfect crystal, and any on an element, but not those behind its hull of competing phases."]}}